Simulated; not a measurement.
{"material": "amorphous Ge₃₃Si₈S₃₀Se₂₉", "nominal_atomic_percent": {"Ge": 33.0, "S": 30.0, "Se": 29.0, "Si": 8.0}, "how_its_cells_were_made": "A learned potential (a NEP) cooled 6 melts of about 100 atoms (starting temperature 1200 K) at 0.7 K/ps, under 0.3 GPa, and another, PET-MAD, annealed them. VASP, in r²SCAN+rVV10 without spin, then relaxed each glass's atoms and volume at 0 K. The melts were cooled under a load, which was chosen to bring six trial glasses near their measured densities. So fast a quench leaves more disorder than a real glass has, and the composition may really crystallise or unmix.", "cell": "Number 2 of 6. One cell's values scatter about the glass's.", "atoms_in_the_cell": {"Ge": 33, "S": 30, "Se": 29, "Si": 8}, "structure": {"method": "A learned potential's quench, last relaxed in r²SCAN+rVV10 by our DFT code.", "cubic_cell_side_angstrom": 13.948, "positions_angstrom": {"Ge": [[13.25, 8.4, 6.96], [5.01, 11.75, 11.7], [11.79, 1.61, 4.04], [7.21, 10.72, 7.54], [1.49, 10.85, 7.1], [3.32, 5.4, 12.05], [2.54, 12.56, 4.69], [9.85, 2.93, 10.82], [8.05, 5.01, 12.35], [12.16, 13.87, 1.48], [9.44, 7.18, 5.09], [10.14, 9.86, 11.1], [7.82, 10.15, 10.03], [7.62, 7.48, 2.11], [10.22, 13.31, 6.42], [13.74, 5.33, 11.24], [6.07, 5.0, 4.88], [4.29, 13.23, 0.9], [2.31, 3.79, 8.93], [7.42, 3.87, 1.62], [3.66, 9.08, 4.09], [4.67, 7.84, 10.27], [10.61, 7.65, 8.36], [0.36, 3.16, 2.1], [12.1, 5.11, 4.32], [8.03, 7.57, 12.92], [0.62, 2.98, 5.5], [9.14, 4.46, 7.03], [7.81, 0.07, 9.12], [7.69, 10.79, 1.23], [4.61, 12.65, 3.32], [4.03, 5.85, 7.6], [9.8, 10.06, 13.59]], "S": [[5.05, 7.77, 7.98], [6.19, 7.68, 0.46], [4.07, 10.37, 10.15], [12.39, 10.21, 2.78], [3.96, 5.43, 5.44], [5.61, 4.12, 2.89], [11.61, 3.11, 9.42], [0.64, 7.75, 1.68], [7.24, 11.78, 11.56], [12.14, 13.87, 7.74], [3.42, 10.62, 6.01], [0.2, 10.16, 13.43], [9.91, 0.61, 10.57], [4.54, 4.1, 8.92], [4.19, 13.59, 10.7], [6.96, 8.12, 10.85], [13.7, 11.47, 5.73], [5.63, 12.57, 7.69], [6.92, 3.88, 6.54], [9.03, 12.15, 8.25], [11.94, 3.45, 2.56], [8.86, 12.53, 2.36], [0.33, 8.14, 4.98], [0.84, 9.19, 8.4], [9.2, 1.41, 7.34], [2.0, 12.61, 8.37], [0.54, 13.0, 11.86], [8.81, 9.23, 2.65], [0.33, 12.88, 1.51], [9.6, 4.84, 4.76]], "Se": [[1.12, 4.76, 4.11], [6.12, 0.4, 3.96], [12.07, 11.07, 10.34], [8.51, 7.02, 7.49], [8.86, 2.04, 2.19], [13.03, 1.6, 13.78], [2.0, 10.67, 2.98], [1.73, 5.96, 8.19], [12.41, 6.28, 7.58], [1.78, 2.06, 7.39], [5.61, 10.5, 3.41], [6.89, 7.24, 4.43], [2.86, 1.02, 0.0], [10.75, 7.55, 10.69], [2.95, 5.32, 0.55], [11.25, 8.11, 0.17], [6.37, 0.18, 0.17], [11.24, 9.64, 7.17], [7.88, 3.97, 10.11], [13.2, 5.14, 13.66], [10.15, 3.86, 12.9], [3.99, 11.13, 13.69], [9.05, 5.65, 1.55], [12.27, 3.27, 6.08], [6.38, 3.68, 13.46], [11.12, 12.3, 13.59], [1.47, 7.23, 11.87], [0.44, 1.16, 3.97], [1.65, 3.44, 11.2]], "Si": [[10.87, 1.24, 8.71], [4.02, 12.26, 9.02], [1.06, 6.42, 0.04], [13.07, 9.12, 0.99], [0.08, 10.08, 4.13], [12.94, 11.61, 12.38], [7.51, 0.18, 2.16], [0.77, 0.08, 13.75]]}}, "density": {"method": "The volume that VASP's r²SCAN+rVV10 gave after the learned potential's quench.", "known_error": "It was about 4% under the measured density in 32 chalcogenide glasses and films.", "g_per_cm3": 3.59}, "thermal_conductivity": {"method": "Calculated by the harmonic theory of Allen and Feldman, in r²SCAN+rVV10 without spin, by our plane-wave PAW DFT code. That relaxed the cell's atoms again at its volume, to 0.003 eV/Å, and found its force constants by perturbation theory, at 300 eV and Γ. They were interpolated to 4×4×4 wavevectors, with the long-ranged forces of the Born charges. A mode's diffusivity sums its couplings to the others by the heat flux, and we gave that sum's delta function a Gaussian's standard deviation of 0.53 meV, which is four spacings of the lower half of the modes. The modes have Bose–Einstein statistics, and the structure is frozen at every temperature. Anharmonicity, the long free paths of sound waves, any electrons' heat and a film's interfaces are left out.", "known_error": "It usually reads low, and it failed its check on changes. For about 35 chalcogenide glasses and films at room temperature, it gave a median of about 0.75 of the measured value, and 0.6 to 1.15 for eight in ten. Most bulk selenides read about 0.7, as did Ge₂Sb₂Te₅, the best-measured film, while one laboratory's films and two Te-rich glasses mostly read high. It followed the changes among bulk Ge–Ga–Se glasses, but among like tellurides it did worse than assuming none. Other temperatures are unchecked, and many such glasses soften or crystallise below 600 K.", "at_300_k_w_per_m_k": 0.173, "along_x_y_and_z_at_300_k_w_per_m_k": [0.16, 0.165, 0.194], "by_temperature_w_per_m_k": {"100 K": 0.149, "150 K": 0.162, "200 K": 0.168, "250 K": 0.171, "300 K": 0.173, "400 K": 0.175, "500 K": 0.176, "600 K": 0.176}}, "dielectric_response": {"method": "Perturbation theory in r²SCAN+rVV10 by our DFT code, on one shifted k-point, with the ions' part from the harmonic modes at Γ. One soft mode can dominate that part in a cell.", "known_error": "These weren't checked against measurements, and defect levels in a quenched cell's gap can inflate them. In 99 chalcogenide cells the electronic constant was a median 6% above that of a method in VASP, and the static one 9%.", "electronic_dielectric_constant": 6.38, "static_dielectric_constant": 12.7, "mean_born_charges_e": {"Ge": 2.13, "S": -1.65, "Se": -1.41, "Si": 2.52}}, "run_times": ["r²SCAN+rVV10 relaxation, perturbation theory with a field and Allen–Feldman sums in our DFT code (100 atoms): 742 s on 16 vCPUs (AMD EPYC)."]}